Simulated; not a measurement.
{"formula": "BaPdPt2", "space_group": "R-3m", "property": "electric field gradients and quadrupole couplings", "method": {"name": "r²SCAN", "program": "our DFT code", "known_error": "These runs use's own PAW data, which differ from the ground state's."}, "notes": ["The gradients are for atoms at rest. Vzz is the tensor's principal value of largest size. A coupling is the size of eQVzz/h, for the isotope's tabulated quadrupole moment Q (Stone, IAEA, INDC(NDS)-0833, 2021). A site's number counts its element's sites in the structure's order.", "Spin–orbit coupling is left out, which can move the gradients at and beside Pt. In our tests it moved some heavy elements' by next to nothing, and Bi's in Bi₂Se₃ by over half.", "We haven't compared a gradient at Pt with measurement, so the known error doesn't cover it."], "caution": "Some of these results are doubtful; see the notes after them.", "values": {"sites": {"Ba1": {"Vzz_1e21_V_per_m2": 9.93, "asymmetry": 0.0, "isotope": "137Ba", "quadrupole_coupling_size_MHz": 56.7, "highest_NQR_line_MHz": 28.3}, "Ba2": {"Vzz_1e21_V_per_m2": -1.32, "asymmetry": 0.0, "isotope": "137Ba", "quadrupole_coupling_size_MHz": 7.52, "highest_NQR_line_MHz": 3.76}, "Pd1": {"Vzz_1e21_V_per_m2": -11.1, "asymmetry": 0.0, "isotope": "105Pd", "quadrupole_coupling_size_MHz": 177, "highest_NQR_line_MHz": 53.2}, "Pd2": {"Vzz_1e21_V_per_m2": -6.22, "asymmetry": 0.0, "isotope": "105Pd", "quadrupole_coupling_size_MHz": 99.3, "highest_NQR_line_MHz": 29.8}, "Pt": {"Vzz_1e21_V_per_m2": -22.7, "asymmetry": 0.52, "Vzz_axis": "at 41° to its shortest bond (to Pd)"}}}, "structure": {"cell": {"a": 5.545, "c": 27.383}, "sites": [["Ba", "3a", 0, 0, 0], ["Ba", "6c", 0, 0, 0.1405], ["Pd", "3b", 0, 0, 0.5], ["Pd", "6c", 0, 0, 0.3317], ["Pt", "18h", 0.1668, 0.8332, 0.415]], "relaxed_in": "r²SCAN", "starting_structure": "a guess, made by putting other elements into another crystal's structure, and relaxing or resizing it with learned potentials"}, "ground_state": {"method": "r²SCAN", "program": "our DFT code", "energy_above_hull_meV_per_atom": 0, "magnetic_order": "none"}, "notes_on_the_results": {"notes": ["By Löwdin's projections in our DFT code, Pt's d orbitals hold 9.03 electrons, and dxy + dx²−y² − (dxz + dyz)/2 − dz² is +0.18, with z along the axis of Vzz. These counts move charge from anions to cations, so they compare only between sites with like neighbours, and to about 0.03 electron. A positive imbalance makes Vzz more positive, but uneven p orbitals, which aren't counted, often outweigh it.", "The gradient at Pd1, Pd2 and Pt is what is left of large parts that cancel. In our repeats of gradients over 0.3 × 10²¹ V/m² that passed our other checks, our DFT code's and VASP's sizes differed by over a quarter at 3 of 36 sites of Pd.", "At Ba1, Ba2, Pd1 and Pd2, a coarser mesh of k-points may change the gradient by up to a quarter, or by 0.04 × 10²¹ V/m² where it is small."]}, "run_times": {"this_property": ["Our DFT code, r²SCAN single point with electric field gradients (12 atoms, 864 k-points): 2.6 min on 4 vCPUs (Intel Xeon).", "Our DFT code, r²SCAN single point with electric field gradients on a coarser k-mesh as a check (12 atoms, 392 k-points): 45 s on 4 vCPUs (Intel Xeon).", "Our DFT code, r²SCAN single point (12 atoms, 392 k-points): 64 s on 4 vCPUs (Intel Xeon).", "Together these used 18 vCPU-minutes."]}}